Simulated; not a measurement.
{"material": "Cm ScAl₃N₄(010) on P-6m2 WN(0001), which rearranged", "what": "A dielectric film's permittivity, and the inverse capacitance of its ideal interface, calculated in r²SCAN+rVV10", "check_against_measurements": "The interface capacitance from this method failed its check against measurements, so it is only an ideal, abrupt interface's and shouldn't be taken for a real device's. On six measured capacitors it did worse than guessing, being about 60 m²/F too low for two of amorphous Al₂O₃, for which sapphire stood in, and from 7 too low to 9 too high for the others. The permittivities were far better than guessing, but also missed the bars that were set beforehand: the static one through a few crystals with soft modes, and the electronic one narrowly.", "cell": {"method": "Both lattices are from r²SCAN+rVV10 in VASP, and the electrode is strained to fit the film. This is the pair's smallest fit, whose faces needn't be those that would grow. The learned potential PET-MAD, with D3's dispersion, relaxed 32 placings and chose the endings and how the two lie. r²SCAN+rVV10 in our DFT code then relaxed the stack to 0.01 eV/Å, within any symmetry that it nearly had, and with the electrode's last 3 Å held where that potential left it. The DFT runs have no spin. It wasn't searched for unstable modes, and nothing tests whether the two would react.", "film": {"bulk_lattice_lengths_A": [11.554, 3.202, 5.592], "atoms": 112, "thickness_between_outer_atoms_A": 21.1, "plane_at_the_interface_before_relaxing": "1 Sc and 3 Al and 4 N"}, "electrode": {"bulk_lattice_lengths_A": [2.845, 2.845, 2.888], "atoms": 64, "thickness_between_outer_atoms_A": 10.5, "plane_at_the_interface_before_relaxing": "8 W", "strain_in_the_plane": "+2.6% and −1.7%"}, "shortest_distance_across": "1.84 Å, from the electrode's W to the film's N"}, "warnings": ["The film is one ordered cell that stands in for an alloy, and its face is named on that cell's axes.", "Some of these results are doubtful; see the notes after them."], "definitions": "The permittivity is along the film's normal. For a film of thickness t, 1/C per area is t/(ε ε₀) plus this one interface's inverse capacitance, and a capacitor's other interface adds its own. t counts from where the film would begin if all its atoms had the density of its middle, and each Å by which that plane is moved into the film adds 11.29/ε m²/F. A negative value only means that the film acts thinner than t. The added oxide thickness is the same quantity in Å of SiO₂. The electrode's imperfect screening is included. A small part of that, the Fermi level's rise within its bands, was worked out from its levels outside the program. Here t counts from 0.95 Å above the electrode's highest atom. Our DFT code's own output counts t from the input's dielectric_boundary, midway between the two sides, and lacks that small part, so it prints another value.", "with_relaxed_ions": {"method": "r²SCAN+rVV10, on 5×3 k-points with 0.15 eV of Gaussian smearing. A charged sheet over the film draws in 3×10¹² holes per cm², and the values come from a straight line through the potential's change in the film. The ions relax in its field, at 0 K, with the film free along its normal and in shear but clamped in its plane. Constant forces cancel those that the first relaxation left. Electrons were tried first, with frozen ions, and gave no value.", "program": "Our DFT code (PAW, 500 eV)", "known_error": "The permittivity was a median of 4% from measurements at room temperature, on 39 crystals, but four of the five measured above 30 came out 18 to 110% too high. The inverse capacitance failed its check, and in trials on about 40 stacks a thicker film, a tighter relaxation or an electrode's finer k-mesh moved it by up to 0.8 m²/F, but for one that then fell into another structure.", "errors_from_the_lines_bend_and_any_leak_alone": {"permittivity": 0.02, "inverse_capacitance_m2_per_F": 0.03}, "static_permittivity": 9.18, "inverse_interface_capacitance_m2_per_F": -0.9, "added_oxide_thickness_A": -0.3}, "with_frozen_ions": {"method": "r²SCAN+rVV10, on 5×3 k-points with 0.15 eV of Gaussian smearing. A charged sheet over the film draws in 3×10¹² holes per cm², and the values come from a straight line through the potential's change in the film. The ions are frozen. Electrons were tried first, with frozen ions, and gave no value.", "program": "Our DFT code (PAW, 500 eV)", "known_error": "The permittivity was 5% too high on average, against 36 measured crystals. This inverse capacitance wasn't compared with measurements. A k-mesh twice as fine moved it by up to 0.3 m²/F on ten electrodes. VASP repeated it within 0.5 on five of the six stacks that had a value in both codes.", "errors_from_the_lines_bend_and_any_leak_alone": {"permittivity": 0.007, "inverse_capacitance_m2_per_F": 0.04}, "electronic_permittivity": 4.81, "inverse_interface_capacitance_m2_per_F": -0.9, "added_oxide_thickness_A": -0.3}, "bulk_crystal": {"method": "The dielectric response of the film's bulk crystal in r²SCAN+rVV10, along the film's normal, at 0 K and in a fixed cell", "program": "our DFT code", "known_error": "Against measurements, the electronic value was 5% too high on average (41 crystals). The static one was a median of 5% off (43), but up to 60% too high where a mode is soft, and over three times too high in rutile.", "pressure_at_this_lattice_GPa": -0.2, "static_permittivity": 9.08, "electronic_permittivity": 4.82}, "structure": {"about": "As relaxed above. The first 112 atoms are the film's.", "cell_in_the_plane_A": [[5.592, 0.0], [0.0, 10.111]], "symbols": "Sc Al Al Al N N N N Sc Al Al Al N N N N Sc Al Al Al N N N N Sc Al Al Al N N N N Sc Al Al Al N N N N Sc Al Al Al N N N N Sc Al Al Al N N N N Sc Al Al Al N N N N Sc Al Al Al N N N N Sc Al Al Al N N N N Sc Al Al Al N N N N Sc Al Al Al N N N N Sc Al Al Al N N N N Sc Al Al Al N N N N N W N W N W N W N W N W N W N W N W N W N W N W N W N W N W N W N W N W N W N W N W N W N W N W N W N W N W N W N W N W N W N W", "positions_A": "2.74 5.03 39.30; 4.52 2.74 38.69; 3.05 0.15 38.85; 4.45 7.68 38.79; 4.66 4.51 38.98; 2.90 1.95 38.92; 4.58 9.42 39.23; 2.83 6.95 38.89; 0.07 10.09 37.64; 1.91 7.64 37.45; 5.62 5.13 37.51; 1.87 2.57 37.47; 2.04 9.55 37.47; 0.05 7.09 37.45; 1.76 4.43 37.62; 0.05 2.05 37.40; 2.84 5.07 36.00; 4.75 2.65 35.80; 2.89 0.08 35.87; 4.68 7.64 35.84; 4.84 4.55 35.86; 2.87 2.05 35.85; 4.62 9.52 35.96; 2.83 7.15 35.83; 0.06 10.14 34.33; 1.96 7.71 34.25; 0.10 5.15 34.29; 1.92 2.60 34.27; 2.06 9.62 34.27; 0.09 7.12 34.27; 1.83 4.47 34.34; 0.07 2.10 34.24; 2.86 5.09 32.72; 4.77 2.67 32.66; 2.90 0.11 32.68; 4.71 7.65 32.67; 4.86 4.57 32.68; 2.90 2.07 32.67; 4.62 9.53 32.71; 2.86 7.17 32.66; 0.07 10.16 31.10; 1.97 7.73 31.07; 0.11 5.16 31.08; 1.93 2.60 31.07; 2.06 9.64 31.08; 0.10 7.13 31.08; 1.83 4.48 31.10; 0.07 2.12 31.07; 2.87 5.10 29.49; 4.77 2.68 29.47; 2.90 0.11 29.48; 4.72 7.66 29.48; 4.86 4.58 29.48; 2.90 2.07 29.48; 4.63 9.53 29.49; 2.87 7.18 29.48; 0.07 10.16 27.89; 1.97 7.73 27.88; 0.11 5.17 27.88; 1.93 2.60 27.88; 2.06 9.64 27.88; 0.11 7.13 27.88; 1.83 4.48 27.88; 0.07 2.13 27.88; 2.87 5.10 26.27; 4.77 2.68 26.28; 2.90 0.11 26.29; 4.72 7.66 26.29; 4.86 4.58 26.28; 2.90 2.07 26.28; 4.62 9.53 26.28; 2.87 7.18 26.28; 0.07 10.16 24.68; 1.97 7.73 24.69; 0.10 5.16 24.67; 1.92 2.60 24.67; 2.06 9.63 24.70; 0.10 7.12 24.69; 1.83 4.48 24.65; 0.07 2.12 24.68; 2.86 5.09 23.03; 4.76 2.67 23.09; 2.89 0.10 23.10; 4.71 7.65 23.10; 4.85 4.57 23.08; 2.89 2.07 23.07; 4.61 9.53 23.08; 2.86 7.17 23.09; 5.63 0.04 21.46; 1.95 7.71 21.50; 0.09 5.15 21.47; 1.91 2.60 21.47; 2.02 9.61 21.53; 0.09 7.10 21.51; 1.83 4.47 21.40; 0.06 2.12 21.50; 2.82 5.07 19.75; 4.75 2.65 19.92; 2.84 0.10 19.95; 4.68 7.63 19.96; 4.80 4.55 19.89; 2.90 2.04 19.89; 4.53 9.48 19.92; 2.86 7.12 19.92; 5.41 9.97 18.18; 2.08 7.64 18.25; 5.45 5.08 18.19; 2.04 2.41 18.19; 1.93 9.60 18.43; 0.13 7.13 18.43; 1.68 4.41 18.18; 0.09 2.04 18.39; 4.45 2.89 6.00; 4.45 4.53 7.12; 4.45 2.80 8.66; 4.44 4.48 10.02; 4.45 2.82 11.46; 4.44 4.49 12.86; 4.49 2.83 14.24; 4.57 4.60 15.69; 3.05 0.36 6.00; 3.05 2.01 7.12; 3.05 0.27 8.66; 3.05 1.95 10.01; 3.04 0.29 11.45; 3.05 1.97 12.85; 2.99 0.30 14.24; 2.95 2.04 15.68; 1.65 2.89 6.00; 1.65 4.53 7.12; 1.65 2.80 8.66; 1.65 4.48 10.03; 1.66 2.82 11.44; 1.65 4.49 12.92; 1.69 2.82 14.11; 1.90 4.67 16.37; 0.25 0.36 6.00; 0.25 2.01 7.12; 0.25 0.27 8.66; 0.25 1.95 10.03; 0.24 0.29 11.43; 0.26 1.96 12.92; 0.21 0.28 14.09; 5.40 2.29 16.52; 4.45 7.94 6.00; 4.45 9.59 7.12; 4.45 7.85 8.66; 4.44 9.53 10.01; 4.45 7.87 11.45; 4.44 9.54 12.84; 4.48 7.86 14.22; 4.57 9.57 15.60; 3.05 5.42 6.00; 3.05 7.06 7.12; 3.05 5.33 8.66; 3.05 7.00 10.01; 3.04 5.34 11.46; 3.05 7.02 12.85; 3.00 5.36 14.26; 2.91 7.09 15.69; 1.65 7.94 6.00; 1.65 9.59 7.12; 1.65 7.85 8.66; 1.65 9.53 10.03; 1.66 7.87 11.44; 1.64 9.54 12.91; 1.69 7.86 14.11; 2.17 9.83 16.53; 0.25 5.42 6.00; 0.25 7.06 7.12; 0.25 5.33 8.66; 0.25 7.01 10.03; 0.24 5.34 11.44; 0.26 7.01 12.92; 0.22 5.33 14.12; 5.47 7.30 16.51"}, "notes_on_the_results": {"warnings": ["The electrode's bonds have changed by 0.21 Å rms since it was joined, so it may no longer have the named structure.", "At the interface, 4 W of the electrode's atoms lost at least half of their bonds within it."]}, "run_times": ["structure search with the learned potential PET-MAD and D3 (176 atoms): 629 s on 16 vCPUs (AMD EPYC).", "r²SCAN+rVV10 relaxation of the stack in our DFT code (176 atoms): 397 s on 32 vCPUs (AMD EPYC).", "r²SCAN+rVV10 gating of the stack with frozen ions in our DFT code, 2 runs (176 atoms): 541 to 610 s each on 32 vCPUs (AMD EPYC).", "r²SCAN+rVV10 gating of the stack with relaxed ions in our DFT code (176 atoms): 2,257 s on 60 vCPUs (Intel Xeon).", "r²SCAN+rVV10 dielectric response of the bulk crystal in our DFT code (8 atoms): 58 s on 16 vCPUs (AMD EPYC)."]}